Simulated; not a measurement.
{"formula": "Ca3Zn2Ge4", "space_group": "C2/m", "property": "plasma frequency and Fermi velocity", "method": {"name": "r²SCAN", "program": "The DFT code and BoltzTraP2 26.3.1", "known_error": "In our tests on 28 metals, its plasma frequencies missed the measured ones by 13% in the median and were mostly too high, most of all in the magnets Fe and FeSn, at 1.7 and 2.6 times the measured."}, "notes": ["BoltzTraP2 interpolated the bands from 853 irreducible k-points. The sums over the Fermi surface are at 300 K, without spin–orbit coupling. The plasma frequency is Drude's, unscreened. All electrons are taken to have one mean free path λ, which isn't calculated. Correlations that make electrons heavier are left out."], "structure": {"cell": {"a": 11.207, "b": 4.218, "c": 8.298, "beta": 103.83}, "sites": [["Ca", "2a", 0, 0, 0], ["Ca", "4i", 0.3834, 0, 0.3012], ["Zn", "4i", 0.3067, 0, 0.6331], ["Ge", "4i", 0.079, 0, 0.4017], ["Ge", "4i", 0.2927, 0, 0.9358]], "relaxed_in": "r²SCAN", "starting_structure": "a calculated one from the Alexandria database"}, "values": {"plasma_frequency_eV": 2.86, "rms_fermi_velocity_1e5_m_per_s": 6.32, "resistivity_times_mean_free_path_1e-16_ohm_m2": 39.0, "lowest_plasma_frequency_eV": 1.94, "highest_plasma_frequency_eV": 3.33, "resistivity_times_mean_free_path_along_best_axis_1e-16_ohm_m2": 29.8, "resistivity_times_mean_free_path_along_worst_axis_1e-16_ohm_m2": 76.7}, "ground_state": {"method": "r²SCAN", "program": "dft", "energy_above_hull_meV_per_atom": 47, "magnetic_order": "none"}, "notes_on_the_results": {"notes": ["The plasma frequency is 3.33 eV along [10−1], 3.10 along b and 1.94 at 17° from [101], with a root mean square of 2.86. On their own k-mesh, these sums have 0.17 states per eV and atom at the Fermi level.", "The resistivity times λ is 29.8 × 10⁻¹⁶ Ω m² along [10−1], 33.0 along b and 76.7 at 16° from [101], with a harmonic mean of 39.0."]}, "run_times": {"this_property": ["r²SCAN single point with band energies, 5 runs (9 atoms, 240 k-points): from 12 s (bands at 128 k-points) to 23 s (bands at 853 k-points) on 16 vCPUs (AMD EPYC), summing to 1.7 min.", "BoltzTraP2, band interpolation and Boltzmann transport, 3 runs (9 atoms, 5 bands): from 4 s (128 irreducible k-points) to 7 s (853 irreducible k-points) on 4 vCPUs (AMD EPYC), summing to 15 s.", "Together these used 28 vCPU-minutes."]}}